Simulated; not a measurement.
{"material": "amorphous SiO₂/largely crystalline HfO₂ with an oxide layer of 75% Pm and 25% Eu", "family": "dipole layers between amorphous silica and largely crystalline hafnia", "design": {"dopant": "Eu", "codopant": "Pm", "share": 75}, "added_cations_1e14_per_cm2": {"Eu": 1.81, "Pm": 5.44}, "method": "Learned potentials made this structure. NEP89 quenched the two films, and PET-MAD relaxed them, and then, with every mass set to 25 u, melted the middle of the stack at 5000 K, held it at 3200 K for 4.5 ps, cooled it to 1400 K in 9 ps and then to 100 K, and relaxed it. r²SCAN in VASP at 420 eV (PAW, Γ point, dipole correction) then relaxed it for up to 12 steps, towards 0.12 eV/Å. Atoms tagged 0 stayed where the potentials put them, and those tagged 2 moved as one body. A threshold shift is the vacuum step of a blank, which is the same stack with a layer of HfO₂, less this stack's. The learned potential is poor for open 4f shells, so it melted Y in place of Eu, and only the DFT relaxation tells the two apart. There Eu is trivalent, with its 4f electrons held in the core, so their levels are left out of the gap. The learned potential is poor for open 4f shells, so it melted La in place of Pm, and only the DFT relaxation tells the two apart. There Pm is trivalent, with its 4f electrons held in the core, so their levels are left out of the gap. Our DFT code has no PAW file of Eu, Gd or Yb with 4f in the core, so VASP calculated these cells. The undoped ones are our DFT code's.", "check_against_measurements": "This method missed its check: for six elements, differences between mean shifts were 0.32 V off, where 0.25 was allowed and predicting no change gives 0.44. That supports a large change's direction, and not its size. The other quantities are unchecked. No measured shift was compared for Eu. No measured shift was compared for Pm.", "limits": "There is no silicon channel, gate metal or fixed charge, and the layer was put at the interface by hand. The potentials have no explicit long-range electrostatics. PET-MAD's energies favour large dipoles more than r²SCAN's do, so it probably exaggerates differences between layers. The slab's free faces can set its gap. The melt's height is fixed by an assumed volume for each oxide, which the added thickness mostly repeats.", "note": "This is one small glass. Its step scatters from glass to glass by 0.6 to 1.2 V, depending on the layer, so only the mean of many is a prediction. A state's shares are of its weight inside VASP's PAW spheres, and another division would give other shares.", "caution": "Some of these results are doubtful; see the notes after them.", "zero_of_the_shifts": "The blank only adds HfO₂ to HfO₂, which should shift nothing, yet its vacuum step lies 0.26 ± 0.05 V from that of the stack with no layer, for an unknown cause. So the zero of these shifts is unsure by about that much, and those from the blank were mostly more negative than the measured ones.", "threshold_shift_of_all_cells_V": {"mean": -0.5, "standard_error": 0.063, "cells": 128, "mean_from_the_stack_with_no_layer": -0.236}, "r2SCAN": {"vacuum_step_hafnia_less_silica_eV": -0.841, "slab_gap_eV": 4.138, "highest_filled_state_shares": {"Si": 0.0, "O": 0.84, "Hf": 0.04, "Pm": 0.05, "Eu": 0.07}, "lowest_empty_state_shares": {"Si": 0.0, "O": 0.15, "Hf": 0.34, "Pm": 0.41, "Eu": 0.09}, "threshold_shift_V": -0.687, "largest_force_left_eV_per_angstrom": 0.236, "dopants": {"Eu": {"effective_coordination_number": 5.7, "oxygen_bond_angstrom": 2.326, "share_of_its_oxygens_on_Si": 0.25, "share_of_its_oxygens_on_Hf": 0.67}, "Pm": {"effective_coordination_number": 5.48, "oxygen_bond_angstrom": 2.389, "share_of_its_oxygens_on_Si": 0.43, "share_of_its_oxygens_on_Hf": 0.52}}, "Si_O_Si_bridges": 43, "oxygens_on_one_Si": 10, "O_O_bonds": 0}, "structure_from_the_learned_potentials": {"cell_angstrom": [10.5, 10.5, 29.0], "elements": "Si O O O O O O O O O Si O Si O O Si Si Si O O O O Si O O O O O Si O O Si O O O Si Si O O O O O O O O Si O Si O O Si Si Si O Si Si Si Si O O Si O O Si O O O Si O O Si O O O Hf Hf Hf O O Hf Hf O O O O Hf O O O Hf O O Hf O O O Hf O O Hf Hf Hf O Hf O O O O Hf O Hf O O O Hf Hf O O O O Hf O Hf O Hf O O O O Hf O O O O O O O Hf O O O O Hf Hf Pm O O Eu O Pm O Eu O O Pm Pm O Pm O O O Pm O O", "tags": "10111111100010110000100100100100111111000100100010111111100011001100011121121111111122221112121212122121122122222111212221212212122211211121122211111111111111111111", "positions_angstrom": [[6.487, 4.345, 11.75], [1.604, 3.578, 8.495], [8.985, 1.481, 9.679], [0.166, 3.169, 10.604], [7.701, 5.466, 11.928], [8.009, 9.605, 9.607], [7.086, 0.21, 11.871], [3.565, 1.874, 13.058], [5.442, 9.334, 10.389], [5.848, 6.997, 8.858], [1.526, 3.075, 6.962], [8.261, 9.441, 5.23], [7.797, 1.639, 12.276], [1.726, 1.472, 6.896], [9.772, 6.998, 11.931], [0.416, 8.203, 11.717], [8.939, 3.014, 5.877], [4.393, 4.19, 6.904], [9.164, 0.213, 7.354], [5.529, 4.785, 5.845], [3.975, 0.98, 10.497], [5.599, 0.946, 6.059], [9.341, 0.075, 5.736], [0.118, 9.316, 12.827], [7.541, 5.536, 7.415], [2.897, 3.779, 6.298], [7.225, 2.918, 11.449], [0.413, 10.182, 5.474], [8.28, 0.438, 8.674], [1.822, 7.475, 12.045], [4.138, 5.215, 8.136], [7.196, 8.347, 5.863], [1.46, 5.426, 10.442], [7.423, 8.126, 11.68], [0.74, 0.607, 9.593], [10.364, 1.558, 10.672], [1.324, 9.635, 9.322], [7.452, 2.306, 16.784], [1.435, 9.415, 7.714], [3.192, 10.084, 5.826], [8.231, 4.339, 5.173], [9.444, 1.419, 12.127], [5.116, 2.912, 7.599], [6.744, 0.899, 8.389], [8.355, 6.701, 9.641], [7.1, 5.345, 5.855], [7.702, 2.66, 6.9], [7.386, 6.855, 8.359], [2.812, 9.318, 9.892], [7.171, 6.848, 5.175], [1.511, 3.859, 10.06], [4.86, 5.833, 9.474], [3.012, 1.824, 11.529], [5.707, 4.765, 10.373], [4.213, 10.094, 9.668], [8.292, 6.801, 11.254], [6.979, 9.464, 10.844], [1.708, 10.411, 6.458], [7.702, 8.119, 7.392], [9.097, 1.572, 5.085], [8.09, 0.865, 16.404], [9.024, 4.788, 18.006], [4.488, 10.1, 8.055], [6.295, 1.896, 7.197], [0.358, 8.617, 10.149], [1.448, 1.305, 11.754], [5.653, 8.899, 5.88], [4.717, 10.113, 6.446], [10.487, 3.394, 6.388], [2.846, 3.254, 10.769], [2.535, 6.127, 11.46], [3.817, 6.487, 10.525], [4.781, 5.967, 23.915], [8.899, 4.535, 15.413], [5.172, 5.93, 18.581], [6.22, 9.47, 22.388], [2.313, 0.753, 19.784], [3.974, 4.362, 17.99], [2.042, 6.459, 15.309], [7.645, 0.732, 19.726], [2.643, 7.724, 19.79], [2.719, 5.238, 12.784], [6.49, 2.475, 20.247], [4.388, 9.646, 16.574], [2.339, 5.969, 23.864], [0.969, 2.469, 22.383], [10.032, 9.469, 23.915], [5.105, 0.72, 22.097], [1.296, 6.021, 20.304], [5.322, 2.638, 17.998], [6.458, 9.39, 20.197], [10.354, 7.719, 22.1], [8.139, 6.057, 16.545], [5.106, 7.718, 22.101], [5.713, 4.299, 13.17], [10.355, 4.22, 22.099], [10.388, 9.427, 18.35], [2.339, 2.469, 23.856], [6.319, 5.557, 16.063], [8.885, 4.218, 23.492], [6.222, 2.469, 22.393], [7.874, 4.172, 19.825], [10.032, 5.968, 23.914], [7.846, 7.723, 19.81], [2.63, 10.202, 14.742], [5.105, 4.218, 22.1], [2.381, 0.717, 21.901], [6.466, 4.265, 18.384], [0.97, 5.97, 22.389], [2.339, 9.473, 23.861], [3.633, 4.216, 23.489], [7.59, 2.472, 23.871], [7.633, 4.214, 21.908], [3.754, 5.903, 20.029], [2.609, 4.128, 19.641], [10.484, 6.047, 18.798], [7.633, 0.724, 21.908], [1.348, 2.519, 20.275], [7.632, 7.719, 21.907], [4.78, 9.468, 23.912], [3.633, 0.717, 23.486], [6.027, 0.688, 18.368], [6.219, 5.968, 22.391], [6.521, 7.608, 18.179], [3.634, 7.717, 23.49], [7.59, 9.472, 23.861], [7.192, 10.228, 15.692], [2.383, 4.22, 21.902], [1.195, 9.419, 20.216], [8.884, 7.718, 23.491], [10.033, 2.467, 23.912], [10.354, 0.718, 22.097], [8.718, 0.31, 17.849], [1.043, 0.633, 18.223], [4.78, 2.466, 23.915], [3.664, 2.193, 19.185], [1.425, 3.479, 14.866], [5.214, 9.269, 18.313], [7.59, 5.97, 23.863], [0.246, 9.206, 16.321], [6.46, 6.013, 20.238], [2.382, 7.718, 21.906], [0.97, 9.469, 22.387], [8.886, 0.718, 23.491], [4.838, 0.502, 14.758], [1.244, 7.718, 18.29], [9.073, 7.079, 15.138], [6.944, 3.611, 14.982], [4.913, 2.581, 15.972], [10.212, 2.68, 17.538], [3.661, 9.609, 19.573], [2.36, 8.469, 16.169], [8.918, 2.448, 19.507], [7.338, 1.825, 13.804], [0.308, 5.518, 14.19], [9.125, 9.215, 14.596], [3.908, 7.529, 18.091], [1.118, 1.21, 14.056], [9.495, 1.13, 15.57], [1.169, 4.431, 18.259], [9.142, 7.491, 18.061], [3.52, 4.462, 14.756], [9.041, 5.984, 20.216], [8.972, 9.456, 19.876]]}, "structure_after_r2SCAN": {"cell_angstrom": [10.5, 10.5, 29.0], "elements": "Si O O O O O O O O O Si O Si O O Si Si Si O O O O Si O O O O O Si O O Si O O O Si Si O O O O O O O O Si O Si O O Si Si Si O Si Si Si Si O O Si O O Si O O O Si O O Si O O O Hf Hf Hf O O Hf Hf O O O O Hf O O O Hf O O Hf O O O Hf O O Hf Hf Hf O Hf O O O O Hf O Hf O O O Hf Hf O O O O Hf O Hf O Hf O O O O Hf O O O O O O O Hf O O O O Hf Hf Pm O O Eu O Pm O Eu O O Pm Pm O Pm O O O Pm O O", "tags": "10111111100010110000100100100100111111000100100010111111100011001100011121121111111122221112121212122121122122222111212221212212122211211121122211111111111111111111", "positions_angstrom": [[6.547, 4.294, 11.614], [1.604, 3.578, 8.495], [9.026, 1.507, 9.614], [0.223, 3.115, 10.626], [7.733, 5.43, 11.88], [8.05, 9.599, 9.602], [7.042, 0.182, 11.81], [3.715, 1.965, 13.009], [5.465, 9.257, 10.368], [5.848, 6.997, 8.858], [1.526, 3.075, 6.962], [8.261, 9.441, 5.23], [7.852, 1.58, 12.148], [1.726, 1.472, 6.896], [9.832, 6.966, 11.883], [0.539, 8.082, 11.617], [8.939, 3.014, 5.877], [4.393, 4.19, 6.904], [9.164, 0.213, 7.354], [5.529, 4.785, 5.845], [4.076, 0.961, 10.495], [5.599, 0.946, 6.059], [9.341, 0.075, 5.736], [0.335, 9.335, 12.584], [7.541, 5.536, 7.415], [2.897, 3.779, 6.298], [7.328, 2.886, 11.325], [0.413, 10.182, 5.474], [8.28, 0.438, 8.674], [1.887, 7.313, 12.098], [4.138, 5.215, 8.136], [7.196, 8.347, 5.863], [1.484, 5.396, 10.41], [7.477, 8.098, 11.669], [0.715, 0.472, 9.66], [10.387, 1.507, 10.648], [1.366, 9.551, 9.316], [7.901, 2.233, 16.361], [1.435, 9.415, 7.714], [3.192, 10.084, 5.826], [8.231, 4.339, 5.173], [9.463, 1.285, 12.032], [5.116, 2.912, 7.599], [6.744, 0.899, 8.389], [8.376, 6.699, 9.622], [7.1, 5.345, 5.855], [7.702, 2.66, 6.9], [7.386, 6.855, 8.359], [2.856, 9.302, 9.902], [7.171, 6.848, 5.175], [1.543, 3.824, 10.051], [4.895, 5.804, 9.45], [3.114, 1.847, 11.492], [5.806, 4.703, 10.226], [4.256, 10.071, 9.669], [8.342, 6.769, 11.236], [6.999, 9.41, 10.811], [1.708, 10.411, 6.458], [7.702, 8.119, 7.392], [9.097, 1.572, 5.085], [8.497, 0.818, 15.879], [9.563, 4.755, 17.43], [4.488, 10.1, 8.055], [6.295, 1.896, 7.197], [0.486, 8.397, 10.036], [1.575, 1.303, 11.742], [5.653, 8.899, 5.88], [4.717, 10.113, 6.446], [10.487, 3.394, 6.388], [2.927, 3.233, 10.663], [2.602, 5.981, 11.456], [3.897, 6.395, 10.58], [5.339, 5.91, 23.257], [9.172, 4.5, 14.97], [5.723, 5.86, 17.887], [6.778, 9.413, 21.731], [2.835, 0.709, 19.152], [4.483, 4.283, 17.379], [2.297, 6.084, 15.122], [8.234, 0.674, 19.116], [3.217, 7.66, 19.159], [2.708, 4.976, 12.7], [7.014, 2.436, 19.587], [4.87, 9.66, 16.062], [2.898, 5.912, 23.206], [1.528, 2.412, 21.725], [10.59, 9.412, 23.257], [5.663, 0.663, 21.439], [1.86, 5.965, 19.656], [5.876, 2.518, 17.59], [7.025, 9.304, 19.58], [10.912, 7.662, 21.443], [8.552, 6.098, 16.149], [5.664, 7.661, 21.444], [5.699, 4.239, 12.981], [10.914, 4.163, 21.441], [10.95, 9.418, 17.77], [2.898, 2.412, 23.199], [6.644, 5.744, 15.747], [9.444, 4.16, 22.834], [6.781, 2.412, 21.736], [8.438, 4.131, 19.189], [10.59, 5.911, 23.257], [8.42, 7.684, 19.2], [3.221, 9.908, 14.103], [5.664, 4.16, 21.443], [2.939, 0.659, 21.244], [7.013, 4.198, 17.744], [1.529, 5.913, 21.731], [2.898, 9.415, 23.204], [4.191, 4.159, 22.831], [8.149, 2.414, 23.213], [8.192, 4.157, 21.25], [4.296, 5.855, 19.365], [3.135, 4.075, 19.027], [11.063, 5.994, 18.16], [8.191, 0.667, 21.25], [1.896, 2.454, 19.662], [8.19, 7.661, 21.249], [5.339, 9.411, 23.255], [4.192, 0.66, 22.829], [6.566, 0.589, 17.842], [6.778, 5.91, 21.733], [7.132, 7.566, 17.558], [4.193, 7.66, 22.832], [8.148, 9.415, 23.204], [7.598, 10.132, 15.231], [2.941, 4.163, 21.245], [1.732, 9.409, 19.573], [9.443, 7.661, 22.833], [10.592, 2.41, 23.254], [10.912, 0.661, 21.439], [9.221, 0.206, 17.262], [1.545, 0.652, 17.586], [5.339, 2.409, 23.258], [4.207, 2.15, 18.68], [1.576, 3.111, 14.866], [5.764, 9.206, 17.722], [8.149, 5.913, 23.206], [0.819, 9.243, 15.699], [7.024, 5.95, 19.572], [2.941, 7.661, 21.249], [1.528, 9.412, 21.729], [9.444, 0.661, 22.834], [5.291, 0.456, 14.298], [1.788, 7.707, 17.698], [9.57, 6.981, 14.745], [7.128, 3.701, 14.729], [5.263, 2.409, 15.608], [10.666, 2.678, 16.839], [4.2, 9.542, 18.969], [2.919, 8.235, 15.579], [9.454, 2.392, 18.908], [7.345, 1.778, 13.65], [0.598, 5.284, 13.95], [9.48, 9.098, 14.335], [4.476, 7.481, 17.469], [1.524, 0.814, 13.934], [9.872, 1.051, 15.012], [1.666, 4.321, 17.677], [9.713, 7.472, 17.478], [3.626, 4.058, 14.607], [9.622, 5.944, 19.592], [9.545, 9.416, 19.29]]}, "notes_on_the_results": {"known_limit": "Where our DFT code holds a lanthanide's 4f shell in the core, it uses pslibrary's PAW files with an added f projector. That projector was set by agreement with VASP, so a repeat in VASP isn't wholly independent. "}, "run_times": ["melt and quench of 2 cells with the learned potential PET-MAD, 64 runs (164 atoms): 1,916 to 7,999 s each on 4 vCPUs (AMD EPYC, Intel Xeon).", "r²SCAN relaxation in VASP, 128 runs (164 atoms): 861 to 7,116 s each on 16 vCPUs (AMD EPYC, Intel Xeon).", "HSE06 single point in VASP, 4 runs (164 atoms): 1,146 to 2,007 s each on 16 vCPUs (AMD EPYC)."]}